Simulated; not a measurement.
{"formula": "BaSr3Pd", "space_group": "Pm-3m", "property": "magnetic ground state among collinear orders", "method": {"name": "r²SCAN", "program": "dft", "known_error": "On metals with no moment on V to Ni or in an f shell in our tests, it told rightly whether a magnet has a net moment or is an antiferromagnet in 4 of 7, gave moments to 7 of 18 that have no magnetic order, and made weak magnets' moments several times too large. Its competing phases and elements may have used any of our builds. Put on one zero, their energies agreed within 0.13 meV per atom in nine of ten, but about one magnetic run in fifty ended in another state."}, "notes": ["The moments are spins alone, and a site's is that within a sphere whose radius is about 0.4 of its atom's shortest bond."], "caution": "Some of these results are doubtful; see the notes after them.", "structure": {"cell": {"a": 6.154}, "sites": [["Ba", "1a", 0, 0, 0], ["Sr", "3c", 0, 0.5, 0.5], ["Pd", "1b", 0.5, 0.5, 0.5]], "relaxed_in": "r²SCAN", "starting_structure": "a calculated one from the Open Quantum Materials Database"}, "values": {"magnetic_order": "ferromagnetic", "kind_of_order_is_decided_in_this_method": true, "net_moment_μB_per_formula_unit": 0.36, "magnetisation_T": 0.018, "site_moments_μB": {"Ba": 0.09}, "spin_polarisation_at_fermi_level_percent": -34, "list_of_orders": [{"order": "parallel spins", "energy_meV_per_magnetic_atom": 0}, {"order": "no moments", "energy_meV_per_magnetic_atom": 9.6}]}, "ground_state": {"method": "r²SCAN", "program": "dft", "energy_above_hull_meV_per_atom": 23}, "notes_on_the_results": {"notes": ["By their coarse meshes of k-points, the list's energies can be several meV off.", "The polarisation is averaged over about 0.1 eV, and is negative since it favours the minority spin.", "Another structure of this formula, one from OQMD in space group I4mm, lies 20 meV per atom below the crystal.", "DFT often gives a metal weak moments that the real one lacks, so this one's may not be real.", "This is the lowest state found from four collinear starts. The list's distances and energies, per Ba, are from rougher runs with fewer k-points, on the structure relaxed from parallel spins. With the two compared states relaxed and with the full k-points, the best other state lies 9.6 meV per Ba higher. Most of the moment lies outside the spheres of the atoms that count as magnetic, so these energies aren't couplings between those atoms' spins."]}}